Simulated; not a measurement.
{"formula": "SrNbO2N", "space_group": "Ima2", "property": "electric field gradients and quadrupole couplings", "method": {"name": "r²SCAN", "program": "dft", "known_error": "In our tests on 74 crystals, 83 quadrupole couplings of various elements lay typically 10% from the measured ones, and within 25% four times in five, though small ones can be far off."}, "notes": ["The gradients are for atoms at rest. Vzz is the tensor's principal value of largest size. A coupling is the size of eQVzz/h, for the isotope's tabulated quadrupole moment Q (Stone, IAEA, INDC(NDS)-0833, 2021). A site's number counts its element's sites in the structure's order."], "caution": "Some of these results are doubtful; see the notes after them.", "structure": {"cell": {"a": 5.705, "b": 5.731, "c": 8.059}, "sites": [["Sr", "4b", 0.25, 0.2464, 0], ["Nb", "4b", 0.25, 0.7353, 0.2469], ["O", "4a", 0, 0, 0.1993], ["O", "4b", 0.25, 0.6947, 0.9823], ["N", "4a", 0, 0, 0.7576]], "relaxed_in": "r²SCAN", "starting_structure": "a calculated one from the Open Quantum Materials Database"}, "values": {"sites": {"Sr": {"Vzz_1e21_V_per_m2": -1.79, "asymmetry": 0.78, "isotope": "87Sr", "quadrupole_coupling_size_MHz": 13.2, "highest_NQR_line_MHz": 2.09}, "Nb": {"Vzz_1e21_V_per_m2": 7.39, "asymmetry": 0.01, "Vzz_axis": "towards a neighbouring O", "isotope": "93Nb", "quadrupole_coupling_size_MHz": 57.2, "highest_NQR_line_MHz": 9.54}, "O1": {"Vzz_1e21_V_per_m2": 1.9, "asymmetry": 0.76, "isotope": "17O", "quadrupole_coupling_size_MHz": 1.17, "highest_NQR_line_MHz": 0.323}, "O2": {"Vzz_1e21_V_per_m2": 1.38, "asymmetry": 0.8, "isotope": "17O", "quadrupole_coupling_size_MHz": 0.856, "highest_NQR_line_MHz": 0.234}, "N": {"Vzz_1e21_V_per_m2": -3.08, "asymmetry": 0.25, "isotope": "14N", "quadrupole_coupling_size_MHz": 1.52, "highest_NQR_line_MHz": 1.24}}}, "ground_state": {"method": "r²SCAN", "program": "dft", "energy_above_hull_meV_per_atom": 10, "magnetic_order": "none"}, "notes_on_the_results": {"notes": ["Among the atoms of Nb, Vzz lies along 2 different directions.", "By Löwdin's projections, Nb's d orbitals hold 3.22 electrons, and dxy + dx²−y² − (dxz + dyz)/2 − dz² is +0.16, with z along the axis of Vzz. These counts move charge from anions to cations, so they compare only between sites with like neighbours, and to about 0.03 electron. A positive imbalance makes Vzz more positive, but uneven p orbitals, which aren't counted, often outweigh it.", "Where the asymmetry is near 1, Vzz's sign and axis say little.", "The remaining notes are on the crystal's structure and ground state.", "The crystal's relaxation began in space group C2 with 10 atoms in the primitive cell, and ended within 0.03 Å of the higher symmetry of space group Ima2.", "The crystal lies 10 meV per atom above another structure of this formula, one from OQMD in space group Ima2 too but with its atoms arranged differently.", "At its size, the gap in r²SCAN is typically 20 to 40% too narrow, by our tests, and can be under half the real one."]}, "run_times": {"this_property": ["r²SCAN single point with electric field gradients (10 atoms, 300 k-points): 29 s on 4 vCPUs (AMD EPYC).", "r²SCAN single point (10 atoms, 300 k-points): 18 s on 4 vCPUs (AMD EPYC).", "Together these used 3.1 vCPU-minutes."]}}